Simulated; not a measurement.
{"formula": "Cr3GaC", "space_group": "Cmcm", "property": "magnetocrystalline anisotropy and orbital moments", "method": {"name": "r²SCAN with spin–orbit coupling, in the projected form, by second variation, summed by tetrahedra, without the spins' canting", "program": "dft", "known_error": "On 20 ferromagnetic metals in our tests, given their measured structures and orders, it had the measured easy direction for 16 and the anisotropy constant within a factor of two for 10, but another order can reverse its sign. r²SCAN has no unique form for spins that can tilt. On 60 random magnets with small cells, in the DFT code but with smearing, older PAW data and coarser k-meshes, the spin–orbit part in its multicollinear form, which we trust less, differed from the projected form's by a median of 21%, and had the other sign for 6."}, "notes": ["In the calculated order, spins are parallel out to 2.70 Å, and opposed in all of the Cr1–Cr2 pairs at 2.76 Å and in none of the Cr1–Cr1 pairs at 2.85 Å. An element's sites are numbered as they come in the structure. The real crystal's pattern can be another.", "The anisotropy is for 0 K, and includes the dipolar energy. We haven't tested the orbital moments against measurements.", "The remaining notes are on the crystal's structure and ground state.", "r²SCAN puts the magnetic metals Cr, Fe and Co too low in energy beside many of their compounds, so one that has been made can seem unstable, most of all where that element is among its competing phases.", "r²SCAN can give a metal moments that are too large, or that the real one lacks, and can choose the wrong order."], "values": {"anisotropy_constant_MJ_per_m3": 0.64, "anisotropy_energy_meV_per_magnetic_atom": 0.079, "easy_axis": "b", "hard_axis": "c", "direction_is_clear_of_the_k_point_error": true, "orbital_moments_μB": {"spins along b": {"Cr1": -0.011, "Cr2": -0.013}, "spins along a": {"Cr1": -0.013, "Cr2": -0.011}}}, "structure": {"cell": {"a": 2.848, "b": 10.175, "c": 8.175}, "sites": [["Cr", "4c", 0, 0.0213, 0.25], ["Cr", "8f", 0, 0.3698, 0.0305], ["Ga", "4c", 0, 0.7448, 0.25], ["C", "4a", 0, 0, 0]], "relaxed_in": "r²SCAN", "starting_structure": "a calculated one from the Alexandria database"}, "ground_state": {"method": "r²SCAN", "program": "dft", "energy_above_hull_meV_per_atom": 50, "magnetic_order": "antiferromagnetic"}, "notes_on_the_results": {"notes": ["Spin–orbit coupling is added to the collinear state by second variation. In r²SCAN the spin moments within atomic spheres are Cr1 ±2.16, Cr2 ±1.72, Ga ±0.04, C ±0.16 μB.", "The easiest direction is b. Spins along a cost 0.079 meV per magnetic atom more, and along c, the hardest, 0.108. The barrier between the first two is K = 0.64 MJ/m³, to within about 0.02 from the k-points and how they are summed.", "In meV per magnetic atom, the energy along a less that along b is made of +0.096 from spin–orbit coupling in second variation with smearing, +0.005 from removing the smearing and −0.022 from the dipolar fields between the atoms (without a sample's shape). Half the change in each element's spin–orbit energy is Cr +0.088, Ga +0.007, C +0.000. That splits what two elements cause together equally between them, and would add up to the first part if second order were exact.", "Orbital moments are means over a site's atoms, projected on orthogonalised (Löwdin) atomic orbitals, in second variation, and positive where parallel to the atom's spin.", "The dipolar part is summed over the spin density of the run without spin–orbit coupling. It leaves out each atom's field on itself, taking an atom to be all the points that lie nearest to it. With touching spheres as the atoms, it would be −0.019 meV per magnetic atom, in place of −0.022.", "In its projected form, r²SCAN sees the spin density only along the direction that is being tested, so a tilt of the spins away from that direction has no exchange field. Symmetry lets the spins cant when they lie along some of these directions. The projected form leaves out the energy of that canting, which can exceed the whole anisotropy, and reverse its sign.", "The finest k-mesh has 1,872 points. The directions' energies are summed on it by tetrahedra, which have no smearing but converge more slowly with the k-mesh. The density, the spin and orbital moments and the elements' shares have a Gaussian smearing of 0.1 eV. The PAW data and the cutoff, of 528 eV, are the defaults of the DFT code."]}, "run_times": {"this_property": ["r²SCAN single point (20 atoms, 234 k-points, spin-polarised): 21 s on 8 vCPUs (Intel Xeon).", "NumPy and SciPy, dipolar sum over the spin density: 6 s on 8 vCPUs (Intel Xeon).", "r²SCAN single point with force-theorem magnetic anisotropy, continued from the converged state (20 atoms, 234 k-points, 1,872-point k-mesh for the non-self-consistent bands, spin-polarised): 10 min on 8 vCPUs (Intel Xeon).", "Together these used 87 vCPU-minutes."]}}